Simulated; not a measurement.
{"formula": "Ag2TiF6", "space_group": "P4_2/mnm", "property": "point defect", "of": {"defect": "Dy on Ag's site"}, "method": {"name": "r²SCAN supercell at one k-point, searched from several starting structures in PBEsol, corrected for its size, and set against HSE06's band edges, with the 4f electrons of Dy held in the core, as many as Dy³⁺ has", "program": "VASP 6.6.1, with our DFT code for the band edges and the permittivity, and pydefect 0.10.1 for the correction", "known_error": "This sort of defect wasn't checked systematically, but donors' levels deeper than 0.1 eV were 0.4 eV from measured ones on average, and anion vacancies' 0.6 eV; any level at which the 4f shell of Dy gains or loses an electron is missing, and so is any charge that needs one; formation energies were 0.5 eV off for Schottky and Frenkel pairs, nearly all in halides, and a like calculation of neutral oxygen vacancies was 0.8 eV off."}, "notes": ["Charges from +2 to 0 were calculated, in a supercell of 72 atoms whose images lie 10.4 Å apart. There, at one mean-value k-point, away from Γ, VASP relaxed eleven defect structures with PBEsol, and then, with r²SCAN, the best at each charge that the defect held. A relaxation stops, often at its first step in the second functional, once it is predicted to gain under 4 meV more in the first or 8 meV in the second, and that gain is counted. One that runs out of steps may have up to 50 meV left. The size correction (after Kumagai and Oba) uses a static permittivity of 7.8 to 8.9 by axis.", "Each charge's spin was chosen at a k-point that splits degenerate levels, and in PBEsol unless another came close there, so a higher one may be the true one. Only the nearest neighbours are listed, so longer bonds may be left out.", "The remaining notes are on the crystal's structure and ground state.", "r²SCAN puts Cu's and Ag's filled d levels too high, so such a compound's gap is typically 1 to 2 eV too narrow, and can close."], "caution": "Some of these results are doubtful; see the notes after them.", "structure": {"cell": {"a": 5.188, "c": 10.321}, "sites": [["Ag", "4e", 0, 0, 0.3406], ["Ti", "2a", 0, 0, 0], ["F", "4f", 0.2548, 0.2548, 0], ["F", "8j", 0.3226, 0.3226, 0.3683]], "relaxed_in": "r²SCAN", "starting_structure": "a calculated one from the Alexandria database"}, "values": {"stable_charges": null, "transition_levels": null, "formation_energy_with_fermi_level_at_valence_band_top_eV": null, "formation_energy_with_fermi_level_in_mid_gap_eV": null}, "ground_state": {"method": "r²SCAN", "program": "our DFT code", "energy_above_hull_meV_per_atom": 11, "magnetic_order": "none"}, "notes_on_the_results": {"notes": ["The band edges are HSE06's, by our DFT code, 4.2 eV apart. Aligned by the mean electrostatic potential, HSE06's valence-band top lies 1.02 eV below r²SCAN's, and its conduction-band bottom 0.68 eV above r²SCAN's, whose gap is 2.52 eV with the supercell's settings. Unless it is said below, a deep level stays put while those edges move, so its depth changes by that edge's shift.", "The defect's levels aren't settled, since at a charge of 0 a run didn't finish or didn't settle.", "The study goes on without counting those runs of the defect, so none of the numbers below is settled. As the Fermi level rises through the gap, the defect's charge goes from +2 to +1, then 0. (+2/+1) lies 2.71 eV above the valence-band top and 1.51 eV below the conduction-band bottom. (+1/0) lies 3.26 eV above the valence-band top and 0.97 eV below the conduction-band bottom.", "At a charge of +2, it has 6 F at 2.17 to 2.25 Å, where Ag had 6 F at 2.38 to 2.52 Å. At a charge of +1, with one unpaired electron and 51% of the atoms' spin on one Ti, it has 6 F at 2.20 Å, where Ag had 6 F at 2.38 to 2.52 Å. At a charge of 0, with two unpaired electrons and 71% of the atoms' spin on three Ti, it has 6 F at 2.18 to 2.21 Å, where Ag had 6 F at 2.38 to 2.52 Å.", "Formation energy, not settled: 2.44 eV with the Fermi level in mid-gap (−1.79 eV at the valence-band top and 4.18 eV at the conduction-band bottom), under the conditions of growth that favour the defect most, with chemical potentials, counted from the elements at 0 K, of −10.65 eV for Dy and 0.00 eV for Ag, in equilibrium with elemental Ag, solid AgTiF₅ (structure by analogy) and solid DyTiF₇ (structure by analogy). Where the energy is below zero, the defect would form until it had moved the Fermi level.", "At a charge of +1 the defect can capture a hole from the valence-band top, which frees 2.71 eV. Its luminescence isn't settled, since its levels aren't, so these numbers are only for information. The atoms then move, by 1.4 amu^½ Å in mass-weighted distance, and give 0.55 eV to phonons, so the emission peaks at 2.16 eV. Of that relaxation, 0.34 eV is the correction for the cell's size, mostly for the ions' polarisation beyond it. The motion and its forces are only those within the cell. By the forces that set off that motion, the phonons' mean energy is 62 meV, and so the Huang–Rhys factor is 9.0. That makes the band 0.44 eV wide at half its height in the cold, and 0.48 eV at 300 K. The two states' parabolas cross 2.1 eV up, which is the classical barrier to capture without light. Any error in HSE06's gap passes into these energies.", "At a charge of 0 at least one starting structure didn't settle, or rearranged the whole cell, and is left out. The 4f electrons of Dy are held in the core, so any band edge, level or trapping that they would bring is left out. No run was made at a negative charge, since the search stops where PBEsol shows no level of the defect's own for more electrons, so such a state isn't ruled out.", "The remaining notes are on the crystal's structure and ground state.", "The crystal lies 11 meV per atom above another structure of this formula, one built by analogy with a form of Li₂HfF₆, in space group P-31m."]}, "run_times": {"this_property": ["Our DFT code, r²SCAN single point, 2 runs (18 atoms): 8 s (36 k-points) and 12 s (150 k-points) on 4 vCPUs (Intel Xeon).", "Our DFT code, HSE06 single point with band energies (18 atoms, 75 k-points, bands at 1 k-point): 80 s on 16 vCPUs (Intel Xeon).", "Our DFT code, r²SCAN single point with band energies (18 atoms, 64 k-points, bands at 4 k-points): 11 s on 4 vCPUs (Intel Xeon).", "Our DFT code, r²SCAN DFPT Γ-point phonons, permittivity and Born charges with their ground state (18 atoms, 64 k-points, further k-points of its own for the field's response): 52 s on 16 vCPUs (AMD EPYC).", "pydefect, finite-size charge corrections, 9 runs: 2 to 3 s each on 4 vCPUs (AMD EPYC), summing to 23 s.", "Its runs, timed or not, include those on the perfect crystal, and any on an element, but not those behind its hull of competing phases."]}}